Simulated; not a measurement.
{"formula": "Ba2SrAl2Sn2", "space_group": "Immm", "property": "relaxed structure and formation energy", "method": {"name": "r²SCAN", "program": "dft", "known_error": "On alloys and other crystals with few anions or none in our tests, it missed measured formation enthalpies by 0.05 eV per atom and volumes by 1.5% on average. Its competing phases and elements may have used any of our builds. Put on one zero, their energies agreed within 0.13 meV per atom in nine of ten, but about one magnetic run in fifty ended in another state."}, "notes": ["A learned potential took the relaxation's first steps, and DFT finished it. No distortion of lower symmetry was looked for, except any that an order of spins or orbitals brings, so the crystal may be unstable against one.", "The values with spin–orbit coupling rest on a further run, with no atom moved. All the others leave it out.", "The hull is built from a list of measured and predicted phases of these elements, in the same method. Most of those were relaxed by a learned potential and then loosely by DFT, which in a few left the potential's cell as it was.", "The states at the Fermi level are averaged over about 0.1 eV.", "The formation energy is relative to bcc Ba, fcc Sr (ferromagnetic in r²SCAN, unlike the real metal; the moments lower that metal by about 8 meV per Sr atom), fcc Al and grey Sn.", "Our list of phases has no other structure of this formula, so none was compared.", "r²SCAN puts grey tin, the reference for Sn, about 0.1 eV per atom too far below white tin, the metal (against the real difference in Mehl et al., arXiv:2010.07168). So a metal's formation energy can be about 0.1 eV too high for each Sn atom, as our fit to measured intermetallics also finds, with a wide scatter. That changes its energy above the hull only where elemental Sn is a competing phase."], "structure": {"cell": {"a": 4.579, "b": 5.137, "c": 20.676}, "sites": [["Ba", "4i", 0, 0, 0.1818], ["Sr", "2b", 0, 0.5, 0.5], ["Al", "4j", 0.5, 0, 0.4394], ["Sn", "4i", 0, 0, 0.3664]], "relaxed_in": "r²SCAN", "before_relaxation": {"source": "a calculated one from the Open Quantum Materials Database", "space_group": "Immm", "cell": {"a": 4.596, "b": 5.102, "c": 20.674}, "sites": [["Ba", "4i", 0, 0, 0.1824], ["Sr", "2b", 0, 0.5, 0.5], ["Al", "4j", 0.5, 0, 0.4391], ["Sn", "4i", 0, 0, 0.3655]]}}, "values": {"formation_energy_eV_per_atom": -0.618, "energy_above_hull_meV_per_atom": 19, "cohesive_energy_eV_per_atom": 3.41, "band_gap_eV": 0.0, "states_at_fermi_level_per_eV_per_atom": 0.31, "unenhanced_sommerfeld_coefficient_mJ_per_K2_per_mol_of_atoms": 0.74, "density_g_per_cm3": 4.46, "volume_Å3_per_atom": 34.74, "magnetic_order": "none", "formation_energy_with_spin_orbit_eV_per_atom": -0.619, "band_gap_with_spin_orbit_eV": 0.0, "states_at_fermi_level_with_spin_orbit_per_eV_per_atom": 0.32, "dimensions_of_bonding": 3, "is_polar": false, "nearest_neighbours_Å": {"Al–Al": 2.51, "Al–Sn": 2.74, "Ba–Sn": 3.58, "Sr–Al": 3.66}, "neighbours": {"Ba": "5 Sn (4 at 3.58 and 1 at 3.82 Å), 2 Al at 3.59 Å, 2 Sr at 4.40 Å and 6 Ba (4 at 4.45 and 2 at 4.58 Å)", "Sr": "8 Al at 3.66 Å, 4 Sn at 3.77 Å and 4 Ba at 4.40 Å", "Al": "1 Al at 2.51 Å, 2 Sn at 2.74 Å, 2 Ba at 3.59 Å and 4 Sr at 3.66 Å", "Sn": "2 Al at 2.74 Å (113° apart), 5 Ba (4 at 3.58 and 1 at 3.82 Å) and 2 Sr at 3.77 Å"}, "lowest_mixture_of_other_formulas": [{"formula": "Ba3Al2Sn2", "space_group": "Immm", "share_of_atoms": 0.5, "formation_energy_eV_per_atom": -0.641, "structure_is_from": "the Materials Project"}, {"formula": "BaSr2Al2Sn2", "space_group": "Immm", "share_of_atoms": 0.5, "formation_energy_eV_per_atom": -0.633, "structure_is_from": "OQMD"}], "energy_above_that_mixture_meV_per_atom": 19}, "notes_on_the_results": {"notes": ["No moments survive from a start with parallel spins."]}, "run_times": {"relaxation_and_ground_state": ["The learned potential PET-MAD, first guess at the structure, which DFT may not use (7 atoms): 16 s on 4 vCPUs (AMD EPYC).", "r²SCAN single point, 4 runs (7 atoms): from 13 s (48 k-points, spin-polarised) to 24 s (392 k-points) on 4 vCPUs (AMD EPYC), summing to 67 s.", "r²SCAN relaxation (7 atoms, 160 k-points, 4 steps): 10 s on 16 vCPUs (AMD EPYC).", "r²SCAN single point with band energies (7 atoms, 240 k-points, bands at 220 k-points): 10 s on 16 vCPUs (AMD EPYC).", "r²SCAN single point with density of states (7 atoms, 144 k-points, 1,152-point k-mesh for the density of states): 9 s on 16 vCPUs (AMD EPYC).", "r²SCAN+SOC single point with density of states (7 atoms, 144 k-points, 1,152-point k-mesh for the density of states): 29 s on 16 vCPUs (AMD EPYC).", "Together these used 21 vCPU-minutes."]}}